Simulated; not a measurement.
{"formula": "ScHfZrRh", "space_group": "P4mm", "property": "magnetic ground state among collinear orders", "method": {"name": "r²SCAN", "program": "dft", "known_error": "On metals with no moment on V to Ni or in an f shell in our tests, it told rightly whether a magnet has a net moment or is an antiferromagnet in 4 of 7, gave moments to 7 of 18 that have no magnetic order, and made weak magnets' moments several times too large. Its competing phases and elements may have used any of our builds. Put on one zero, their energies agreed within 0.13 meV per atom in nine of ten, but about one magnetic run in fifty ended in another state."}, "notes": ["The moments are spins alone, and a site's is that within a sphere whose radius is about 0.4 of its atom's shortest bond.", "The values with spin–orbit coupling rest on a further run, with no atom moved and the spins started along c. All the others leave it out.", "The polarisation is averaged over about 0.1 eV."], "caution": "Some of these results are doubtful; see the notes after them.", "values": {"magnetic_order": "ferromagnetic", "kind_of_order_is_decided_in_this_method": false, "net_moment_μB_per_formula_unit": 0.72, "magnetisation_T": 0.1, "site_moments_μB": {"Sc": 0.21, "Hf": -0.03, "Zr": 0.22, "Rh": 0.03}, "spin_polarisation_at_fermi_level_percent": 19, "with_spin_orbit": {"sizes_of_spin_moments_μB": {"Sc": 0.21, "Zr": 0.21}, "net_spin_moment_μB_per_formula_unit": 0.71}, "without_it_on_the_same_k_points": {"sizes_of_spin_moments_μB": {"Sc": 0.21, "Zr": 0.22}, "net_spin_moment_μB_per_formula_unit": 0.71}, "list_of_orders": [{"order": "parallel spins", "energy_meV_per_magnetic_atom": 0}, {"order": "spins opposed in all of the Sc–Zr pairs at 5.73 Å", "energy_meV_per_magnetic_atom": 1.2}, {"order": "no moments", "energy_meV_per_magnetic_atom": 10.0}]}, "structure": {"cell": {"a": 3.265, "c": 7.559}, "sites": [["Sc", "1a", 0, 0, 0], ["Hf", "1a", 0, 0, 0.42], ["Zr", "1b", 0.5, 0.5, 0.6943], ["Rh", "1b", 0.5, 0.5, 0.2107]], "relaxed_in": "r²SCAN", "starting_structure": "a calculated one from the Alexandria database"}, "ground_state": {"method": "r²SCAN", "program": "dft", "energy_above_hull_meV_per_atom": 64}, "notes_on_the_results": {"notes": ["By their coarse meshes of k-points, the list's energies can be several meV off.", "The magnetic order is undecided, since the lowest states are too close to rank with confidence. One of them has opposed spins and no net moment, and the values are for another. DFT often gives a metal weak moments that the real one lacks, so this one's may not be real.", "This is the lowest state found from seven collinear starts. The list's distances and energies, per Sc or Zr atom, are from rougher runs with fewer k-points, on the structure relaxed from parallel spins. With the full k-points, and relaxed only where that promised a gain, the best other state lies 1.5 meV per Sc or Zr atom higher."]}}